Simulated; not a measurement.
{"material": "amorphous Al₆₂Ba₃₈ oxynitride with 35% N", "family": "amorphous high-κ oxides", "design": {"base": "Al", "second": "Ba", "second_percent": 38, "third": null, "third_percent": 0, "fourth": null, "fourth_percent": 0, "nitrogen": 35}, "nominal_atomic_percent": {"Al": 29.32, "Ba": 17.97, "N": 18.45, "O": 34.27}, "method": "One cell of this glass, which learned potentials quenched from the melt and DFT then relaxed. One cell's values scatter about the glass's. Springs kept the hot anions from pairing. So fast a quench leaves more disorder than a real glass has, and the composition may really crystallise or unmix. VASP then calculated the cells in r²SCAN+rVV10 at one k-point, without spin. A cell counts as relaxed if no force is over 0.15 eV/Å. A learned potential proposes how the ions follow a strain or a field, and directions in which it slides are pinned. That can leave one cell's modulus a fifth too high. The moduli are Voigt's averages, an upper bound. Neighbours are counted within 1.32 times the cation's usual distance to its three nearest anions, and their means are over the cations. The mean bond length averages each kind of bond's median. The formation energy is from the elements' crystals and molecules, whose runs had their own cutoff and k-meshes, with no correction. The electrons' responses are plain r²SCAN's. The spectrum is of independent electrons on a finer mesh, with the empty bands raised by HSE06's shift. Tauc's line is fitted where α is 30,000 to 200,000 per cm, and no gap is given where it ends well below the cells' lowest transitions. The index is at 633 nm, from ε∞ in a finite field, with that spectrum's dispersion.", "check_against_measurements": {"summary": "Against measurements on dense films and bulk glasses of oxides and oxynitrides, this method's mean error, and its root-mean-square error in a change, were: density 1% low and 5% (45 cases); Young's modulus 18% low and 21% (29 cases); index 1% high and 3% (34 cases); dielectric constant κ 3% low and 37% (76 cases); Tauc gap 13% low and 23% (31 cases, and 1 with no value). Over amorphous materials of all sorts, they were 1% high and 2% for 50 bond lengths, and 1% high and 13% for 53 coordination numbers. No formation energy or thermal conductivity was compared.", "properties": {"density": {"bar": "met", "least_change_taken_as_resolved": "12%"}, "Young's modulus": {"bar": "missed, with an error in a change of 21% (23% among films), against a bar of 11% and 64% for predicting no change", "least_change_taken_as_resolved": "26%"}, "refractive index": {"bar": "missed, with an error in a change of 4.1% among films, against a bar of 3.5% and 19% for predicting no change", "least_change_taken_as_resolved": "7%"}, "dielectric constant κ": {"bar": "missed, with an error in a change of 37% (45% among films), against a bar of 15% and 90% for predicting no change", "least_change_taken_as_resolved": "57%"}, "Tauc gap": {"bar": "missed, with an error in a change of 23%, against a bar of 9% and 39% for predicting no change", "least_change_taken_as_resolved": "26%"}, "mean bond length": {"bar": "missed, with an error in a change of 2.7% among films, against a bar of 2% and 22% for predicting no change", "least_change_taken_as_resolved": "4%"}, "mean coordination number": {"bar": "missed, with an error in a change of 13% (15% among films), against a bar of 10% and 69% for predicting no change", "least_change_taken_as_resolved": "17%"}}}, "atoms_in_the_cell": {"Al": 31, "Ba": 18, "N": 19, "O": 36}, "density_g_per_cm3": 4.311, "youngs_modulus_gpa": 93.543, "mean_coordination": 5.102, "mean_bond_length_angstrom": 2.329, "formation_energy_ev_per_atom": -2.483, "static_dielectric_constant": 11.795, "refractive_index": 1.916, "tauc_gap_ev": 3.653, "bulk_modulus_gpa": 71.5, "shear_modulus_gpa": 36.484, "electronic_dielectric_constant": 3.538, "hse06_gap_between_levels_at_gamma_ev": 3.034, "failures": [], "structure_from_the_learned_potential": {"cubic_cell_side_angstrom": 11.745, "positions_angstrom": {"Al": [[11.699, 4.711, 7.639], [3.612, 9.534, 1.732], [4.909, 2.132, 5.351], [6.32, 10.127, 4.013], [1.967, 10.732, 11.074], [3.857, 8.53, 4.822], [0.724, 4.024, 10.791], [5.696, 5.379, 4.905], [6.736, 9.929, 1.593], [5.606, 3.935, 2.794], [3.504, 4.686, 0.6], [8.309, 7.382, 9.235], [2.451, 0.374, 3.5], [5.291, 5.974, 9.492], [7.188, 1.157, 3.424], [1.572, 1.917, 0.53], [10.843, 7.792, 8.505], [9.141, 11.268, 4.677], [0.819, 10.532, 8.854], [9.916, 2.577, 11.009], [2.115, 6.988, 2.876], [10.061, 5.807, 11.1], [5.788, 3.858, 7.534], [11.658, 5.297, 4.628], [9.946, 6.282, 6.732], [0.492, 5.624, 1.606], [8.31, 4.469, 8.909], [6.081, 1.473, 8.429], [11.595, 0.898, 9.976], [7.252, 11.725, 6.259], [5.339, 7.272, 3.278]], "Ba": [[8.627, 3.084, 5.928], [4.717, 0.891, 1.111], [10.866, 8.669, 0.391], [0.384, 8.989, 5.083], [3.351, 11.201, 6.661], [8.965, 8.016, 3.409], [2.712, 6.351, 6.908], [2.946, 2.338, 9.074], [6.414, 8.387, 6.934], [9.118, 4.22, 2.377], [2.478, 7.424, 10.653], [2.224, 3.68, 3.677], [6.855, 7.186, 0.308], [5.164, 10.124, 9.833], [11.706, 1.335, 6.059], [6.628, 3.256, 11.222], [9.716, 0.113, 1.456], [8.973, 10.826, 8.784]], "N": [[7.227, 3.042, 8.463], [7.687, 10.27, 5.211], [11.532, 4.599, 2.943], [6.212, 5.624, 3.052], [7.209, 5.886, 9.475], [0.041, 5.486, 11.578], [0.703, 0.569, 8.388], [6.504, 8.619, 2.898], [3.567, 8.146, 2.982], [11.66, 6.575, 7.453], [6.491, 11.521, 7.858], [0.032, 2.307, 11.267], [4.863, 6.976, 5.138], [4.848, 2.28, 7.152], [2.439, 9.995, 9.45], [9.975, 7.324, 10.04], [2.423, 5.627, 1.683], [6.609, 11.417, 2.626], [0.244, 4.006, 5.978]], "O": [[4.89, 3.752, 4.477], [10.251, 10.304, 3.762], [1.454, 6.396, 4.488], [6.778, 2.663, 2.664], [4.607, 5.481, 11.142], [3.592, 1.353, 4.493], [11.337, 9.441, 8.221], [10.023, 6.131, 5.003], [9.123, 6.258, 0.807], [1.422, 11.45, 4.738], [8.321, 9.627, 0.862], [4.587, 4.829, 8.363], [9.418, 4.197, 10.353], [8.859, 2.363, 0.604], [9.823, 1.162, 9.958], [4.581, 7.531, 9.149], [2.306, 9.478, 0.518], [2.654, 8.783, 6.039], [7.39, 8.827, 9.481], [4.917, 9.924, 5.069], [8.937, 1.08, 3.725], [2.455, 0.641, 11.434], [2.351, 3.483, 11.548], [3.398, 11.045, 2.541], [5.155, 9.736, 0.703], [1.763, 1.536, 2.242], [4.542, 3.556, 1.469], [5.347, 1.393, 10.072], [0.874, 4.15, 9.033], [9.052, 7.601, 7.517], [9.099, 0.431, 6.298], [0.131, 10.962, 10.759], [6.641, 4.779, 6.242], [6.531, 1.294, 5.115], [9.615, 4.765, 7.67], [0.48, 7.434, 2.172]]}}, "structure_relaxed_by_dft": {"cubic_cell_side_angstrom": 11.693, "positions_angstrom": {"Al": [[11.648, 4.688, 7.605], [3.582, 9.478, 1.705], [4.912, 2.11, 5.322], [6.295, 10.085, 3.964], [1.926, 10.677, 11.019], [3.834, 8.509, 4.8], [0.711, 4.019, 10.755], [5.69, 5.365, 4.895], [6.72, 9.904, 1.544], [5.582, 3.923, 2.794], [3.472, 4.676, 0.615], [8.246, 7.341, 9.205], [2.445, 0.362, 3.484], [5.258, 5.94, 9.45], [7.183, 1.151, 3.389], [1.555, 1.911, 0.523], [10.769, 7.775, 8.46], [9.133, 11.2, 4.648], [0.795, 10.49, 8.787], [9.858, 2.569, 10.938], [2.085, 6.973, 2.885], [10.013, 5.809, 11.065], [5.779, 3.815, 7.506], [11.606, 5.282, 4.61], [9.885, 6.243, 6.707], [0.479, 5.608, 1.611], [8.274, 4.432, 8.878], [6.075, 1.441, 8.409], [11.545, 0.928, 9.889], [7.245, 11.652, 6.226], [5.323, 7.25, 3.266]], "Ba": [[8.624, 3.038, 5.899], [4.689, 0.899, 1.105], [10.865, 8.656, 0.41], [0.334, 8.924, 5.184], [3.323, 11.17, 6.658], [8.945, 7.956, 3.348], [2.722, 6.334, 6.917], [2.94, 2.339, 9.03], [6.4, 8.404, 6.888], [9.073, 4.185, 2.366], [2.401, 7.378, 10.55], [2.213, 3.653, 3.701], [6.795, 7.15, 0.323], [5.102, 10.06, 9.777], [11.662, 1.323, 5.999], [6.588, 3.266, 11.21], [9.78, 0.118, 1.46], [8.916, 10.752, 8.821]], "N": [[7.207, 3.004, 8.438], [7.671, 10.207, 5.157], [11.474, 4.562, 2.935], [6.209, 5.609, 3.046], [7.169, 5.84, 9.45], [0.049, 5.498, 11.527], [0.737, 0.578, 8.326], [6.49, 8.584, 2.842], [3.555, 8.105, 2.967], [11.595, 6.553, 7.423], [6.481, 11.439, 7.825], [0.018, 2.301, 11.213], [4.862, 6.965, 5.122], [4.84, 2.237, 7.124], [2.384, 9.907, 9.411], [9.915, 7.326, 10.008], [2.397, 5.603, 1.711], [6.579, 11.376, 2.586], [0.253, 3.992, 5.949]], "O": [[4.883, 3.737, 4.474], [10.25, 10.252, 3.724], [1.43, 6.392, 4.497], [6.755, 2.657, 2.643], [4.57, 5.48, 11.108], [3.608, 1.343, 4.439], [11.26, 9.421, 8.118], [9.975, 6.11, 4.981], [9.075, 6.237, 0.828], [1.444, 11.39, 4.749], [8.308, 9.627, 0.811], [4.57, 4.756, 8.358], [9.373, 4.201, 10.334], [8.809, 2.304, 0.586], [9.789, 1.222, 9.81], [4.522, 7.472, 9.063], [2.246, 9.415, 0.517], [2.649, 8.751, 6.037], [7.304, 8.765, 9.454], [4.895, 9.902, 5.026], [8.928, 1.074, 3.704], [2.428, 0.632, 11.371], [2.331, 3.478, 11.506], [3.368, 10.987, 2.504], [5.12, 9.686, 0.677], [1.745, 1.525, 2.235], [4.513, 3.547, 1.475], [5.328, 1.364, 10.048], [0.87, 4.14, 9.002], [8.996, 7.562, 7.496], [9.089, 0.4, 6.272], [0.094, 10.942, 10.685], [6.633, 4.751, 6.228], [6.527, 1.274, 5.084], [9.584, 4.727, 7.648], [0.448, 7.402, 2.19]]}}, "run_times": ["melt and quench on the learned potential PET-MAD-S 1.6 (with VASP's single points, to correct its pressure), 6 runs (97 to 104 atoms): 5,938 to 6,591 s each on 4 vCPUs (AMD EPYC).", "r²SCAN+rVV10 relaxation in VASP, 6 runs (97 to 104 atoms): 393 to 1,399 s each on 16 vCPUs (AMD EPYC).", "r²SCAN response to a field in VASP, 4 runs (97 to 104 atoms): 1,141 to 2,497 s each on 16 vCPUs (AMD EPYC).", "r²SCAN+rVV10 force constants in VASP, 4 runs (97 to 104 atoms): 514 to 788 s each on 16 vCPUs (AMD EPYC, Intel Xeon).", "r²SCAN+rVV10 elastic constants in VASP, 6 runs (97 to 104 atoms): 823 to 1,585 s each on 16 vCPUs (AMD EPYC).", "HSE06 levels in VASP, 4 runs (97 to 104 atoms): 179 to 291 s each on 16 vCPUs (AMD EPYC).", "r²SCAN optical spectrum in VASP, 4 runs (97 to 104 atoms): 665 to 1,228 s each on 16 vCPUs (AMD EPYC, Intel Xeon)."]}